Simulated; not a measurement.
{"formula": "Ti6VAl5", "space_group": "P2/m", "property": "magnetic ground state among collinear orders", "method": {"name": "r²SCAN", "program": "dft", "known_error": "On metals of V to Ni other than oxides and halides in our tests, it told rightly whether a magnet has a net moment or is an antiferromagnet in 82 of 96, made strong magnets' net moments 14% too large on average, and gave moments to 13 of 22 that have no magnetic order. Its competing phases and elements may have used any of our builds. Put on one zero, their energies agreed within 0.13 meV per atom in nine of ten, but about one magnetic run in fifty ended in another state."}, "notes": ["The moments are spins alone, and a site's is that within a sphere whose radius is about 0.4 of its atom's shortest bond.", "A label such as Ti1 counts that element's sites, in the structure's order.", "Plain r²SCAN's moments in the antiferromagnetic metals that we tested were about right where the measured ones are large, but 1 to 2 μB too high where those are about 2 μB or less. Plain r²SCAN also gives moments, small or large, to many metals that have no magnetic order."], "caution": "Some of these results are doubtful; see the notes after them.", "values": {"magnetic_order": "antiferromagnetic", "kind_of_order_is_decided_in_this_method": true, "net_moment_μB_per_formula_unit": 0.0, "site_moments_μB": {"Ti1": [0.58, -0.58], "Ti2": [0.48, -0.48], "V": [1.92, -1.92]}, "list_of_orders": [{"order": "the ground state's order (spins opposed in none of the V–V pairs at 4.89 Å, all at 5.70 Å and none at 6.94 Å)", "energy_meV_per_magnetic_atom": -59}, {"order": "spins opposed in none of the V–V pairs at 4.89 Å, all at 5.70 Å and all at 6.94 Å", "energy_meV_per_magnetic_atom": -35}, {"order": "parallel spins on V with Ti1 opposed", "energy_meV_per_magnetic_atom": 0}, {"order": "spins opposed in none of the V–V pairs at 4.89 Å, none at 5.70 Å and all at 6.94 Å", "energy_meV_per_magnetic_atom": 16.5}, {"order": "spins opposed in all of the V–V pairs at 4.89 Å, all at 5.70 Å and all at 6.94 Å", "energy_meV_per_magnetic_atom": 27}]}, "structure": {"cell": {"a": 4.917, "b": 5.666, "c": 6.966, "beta": 90.48}, "sites": [["Ti", "2i", 0, 0.2433, 0], ["Ti", "4o", 0.3434, 0.2461, 0.6711], ["V", "1d", 0.5, 0, 0], ["Al", "1e", 0.5, 0.5, 0], ["Al", "2m", 0.163, 0, 0.3332], ["Al", "2n", 0.1618, 0.5, 0.3361]], "relaxed_in": "r²SCAN", "starting_structure": "a calculated one from the Alexandria database"}, "ground_state": {"method": "r²SCAN", "program": "dft", "energy_above_hull_meV_per_atom": 17}, "notes_on_the_results": {"notes": ["By their coarse meshes of k-points, the list's energies can be several meV off.", "Spins are parallel out to 4.92 Å, and opposed in all of the V–V pairs at 5.67 Å and in none at 6.97 Å. The spins form alternating (010) layers, 5.7 Å apart.", "This is the lowest state found from ten collinear starts. The list's distances and energies, per V, are from rougher runs with fewer k-points, on the structure relaxed from parallel spins. With the two compared states relaxed and with the full k-points, this state lies 66 meV per V below the state whose large V spins are parallel. The list leaves out further states, from +33 up."]}}